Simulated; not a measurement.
{"formula": "AsPO5", "space_group": "P2_12_12_1", "property": "relaxed structure and formation energy", "method": {"name": "r²SCAN", "program": "dft", "known_error": "On oxides and halides in our tests, it missed measured formation enthalpies by 0.07 eV per atom and volumes by 1% on average. Its competing phases and elements may have used any of our builds. Put on one zero, their energies agreed within 0.13 meV per atom in nine of ten, but about one magnetic run in fifty ended in another state."}, "notes": ["A learned potential took the relaxation's first steps, and DFT finished it. No distortion of lower symmetry was looked for, except any that an order of spins or orbitals brings, so the crystal may be unstable against one.", "The hull is built from a list of measured and predicted phases of these elements, in the same method. Most of those were relaxed by a learned potential and then loosely by DFT, which in a few left the potential's cell as it was.", "A label such as O1 counts that element's sites, in the structure's order.", "The gap in r²SCAN is typically 20 to 30% too narrow, by our tests."], "structure": {"cell": {"a": 4.549, "b": 8.181, "c": 8.471}, "sites": [["As", "4a", 0.1229, 0.1501, 0.4017], ["P", "4a", 0.1121, 0.534, 0.7828], ["O", "4a", 0.0436, 0.5037, 0.9597], ["O", "4a", 0.0886, 0.82, 0.0394], ["O", "4a", 0.1571, 0.5964, 0.2465], ["O", "4a", 0.1636, 0.0206, 0.8216], ["O", "4a", 0.2136, 0.7117, 0.7521]], "relaxed_in": "r²SCAN", "before_relaxation": {"source": "a measured one from the Crystallography Open Database", "space_group": "P2_12_12_1", "cell": {"a": 4.536, "b": 8.171, "c": 8.417}, "sites": [["As", "4a", 0.123, 0.15, 0.402], ["P", "4a", 0.127, 0.531, 0.781], ["O", "4a", 0.038, 0.498, 0.965], ["O", "4a", 0.088, 0.818, 0.043], ["O", "4a", 0.14, 0.596, 0.254], ["O", "4a", 0.165, 0.017, 0.821], ["O", "4a", 0.2, 0.707, 0.754]]}}, "values": {"formation_energy_eV_per_atom": -1.744, "energy_above_hull_meV_per_atom": 0, "cohesive_energy_eV_per_atom": 4.67, "band_gap_eV": 3.26, "gap_is_direct": false, "least_direct_gap_eV": 3.29, "density_g_per_cm3": 3.92, "volume_Å3_per_atom": 11.26, "magnetic_order": "none", "dimensions_of_bonding": 3, "is_polar": false, "nearest_neighbours_Å": {"P–O": 1.53, "As–O": 1.76}, "neighbours": {"As": "6 O at 1.76 to 1.85 Å [AsO₆ octahedron, angles 86 to 96°]", "P": "4 O (1 at 1.53, 1 at 1.54 and 2 at 1.55 Å)", "O1, O3, O4 and O5": "1 P at 1.53 to 1.55 Å and 1 As at 1.83 to 1.85 Å (P–O–As 125 to 141°)", "O2": "2 As at 1.76 and 1.77 Å (134° apart)"}, "lowest_mixture_of_other_formulas": [{"formula": "AsP2O7", "space_group": "P1", "share_of_atoms": 0.714, "formation_energy_eV_per_atom": -1.911, "structure_is_by_analogy": true}, {"formula": "As2O5", "space_group": "P2_12_12_1", "share_of_atoms": 0.25, "formation_energy_eV_per_atom": -1.209, "structure_is_from": "the Materials Project"}, {"formula": "O2", "space_group": "C2/m", "share_of_atoms": 0.036, "formation_energy_eV_per_atom": -0.028, "structure_is_from": "the Materials Project"}], "energy_above_that_mixture_meV_per_atom": -76}, "measured": ["Measured at an unlisted temperature: a = 4.536 Å, b = 8.171 Å and c = 8.417 Å (Jansen et al., Zeitschrift für anorganische und allgemeine Chemie, 1992; COD 9012344). The relaxed volume is 1.1% larger. In the measured cell, the relaxed fractional coordinates put every atom within 0.10 Å of its measured place.", "Measured: volume 11.14 Å³/atom (diffraction)."], "notes_on_the_results": {"notes": ["Through its 6 O, As shares corners with 2 As (As–O–As 134°) and 4 P. Through its 4 O, P shares corners with 4 As.", "The formation energy is relative to black As (not its usual form), black P (measured enthalpies usually start from red P or else from white P, which lies higher) and O₂ molecules.", "An estimate puts this formula's other structure higher. It rests on a stored DFT result in the DFT code's r²SCAN+rVV10, shifted by a fit to the scale of the DFT code's r²SCAN. Only the shift depends on a structure that a learned potential relaxed. The nearest is in space group C2/c, and is estimated to lie about 10 meV per atom higher.", "The relaxed crystal is itself among the listed phases, one from the Materials Project, and the Materials Project or the COD lists a sample in its space group.", "No moments survive from a start with parallel spins.", "The band gap is indirect, from the zone-boundary point k = (0, 0.5, 0) to Γ. The least direct gap lies at Γ. Here k is in the reciprocal axes of the conventional cell."]}, "run_times": {"relaxation_and_ground_state": ["r²SCAN single point (28 atoms, 45 k-points, spin-polarised): 33 s on 4 vCPUs (AMD EPYC).", "r²SCAN single point (28 atoms, 128 k-points): 13 s on 16 vCPUs (AMD EPYC).", "r²SCAN relaxation (28 atoms, 45 k-points, 5 steps): 10 s on 16 vCPUs (AMD EPYC).", "r²SCAN single point with band energies (28 atoms, 45 k-points, bands at 67 k-points): 21 s on 16 vCPUs (AMD EPYC).", "r²SCAN single point with band energies (28 atoms, 45 k-points, bands at 8 k-points): 22 s on 4 vCPUs (AMD EPYC).", "Together these used 15 vCPU-minutes."]}}